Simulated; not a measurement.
{"formula": "CaZnAs", "space_group": "C2/m", "property": "band gap", "method": {"name": "HSE06, without phonons or spin–orbit coupling, but for the values that name the coupling", "program": "dft", "known_error": "In our tests on 27 semiconductors to which it gave under 1 eV, HSE06 missed the measured gap by 0.2 eV on average."}, "notes": ["HSE06's band edges were sought on its k-mesh, at points where the ground state's bands lie at or near their edges, and where its own levels pointed to a narrower gap. So a place that symmetry doesn't fix is usually taken from those bands, and is only rough.", "Coordinates of k are in the reciprocal axes of the conventional cell."], "values": {"band_gap_eV": 0.26, "gap_type": "indirect", "valence_top_at": "near k = (1, 0.17, −0.5)", "conduction_bottom_at": "near k = (0.08, 0, −0.34)", "least_direct_gap_eV": 0.95, "least_direct_gap_at": "zone-boundary point k = (1, 0, −0.5)", "band_gap_with_spin_orbit_eV": 0.26}, "structure": {"cell": {"a": 10.5, "b": 4.034, "c": 7.093, "beta": 122.91}, "sites": [["Ca", "4i", 0.0505, 0, 0.3161], ["Zn", "4i", 0.3558, 0, 0.938], ["As", "4i", 0.3092, 0, 0.2731]], "relaxed_in": "r²SCAN", "starting_structure": "a calculated one from the Alexandria database"}, "ground_state": {"method": "r²SCAN", "program": "dft", "energy_above_hull_meV_per_atom": 121, "band_gap_eV": 0.12, "magnetic_order": "none"}, "notes_on_the_results": {"notes": ["Spin–orbit coupling doesn't change the gap in r²SCAN on this structure, and so is taken not to change HSE06's."]}, "run_times": {"this_property": ["HSE06 single point with band energies, 2 runs (6 atoms, 135 k-points): 10 s (bands at 10 k-points) and 20 s (bands at 5 k-points) on 16 vCPUs.", "r²SCAN+SOC single point with band energies (6 atoms, 120 k-points, with a search for the band edges over many further k-points): 12 s on 16 vCPUs (Intel Xeon).", "Together these used 11 vCPU-minutes.", "Of these, the runs added for a study of the band edges with spin–orbit coupling (methods run: r²SCAN+SOC) used 3.2 vCPU-minutes.", "A calculation may also rest on runs that weren't added for it."]}}